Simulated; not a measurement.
{"title": "The resistivity that dilute I adds to Mo", "method": "Plane-wave PAW DFT in our DFT code, at 570 eV with a Fermi–Dirac smearing of 0.1 eV. In a small cell of 64 sites, r²SCAN relaxed each defect from one or more shaken starts with no symmetry, and the lowest end was searched for lower electronic and magnetic states in each functional but LAK, which is run without spin, and only where r²SCAN finds no moment. A moment that gains under 0.01 eV is dropped. That form, and up to two within 0.2 eV of it, were then relaxed with their symmetry held in a large cell of 216 sites at the crystal's own lattice, which chose between them. The resistivity is that of a lone defect in the infinite metal, to all orders in the large cell's self-consistent potential (on 4×4×4 k-points), and is averaged over its equivalent sites and orientations. One at.% is one defect for each 100 of the crystal's atoms. PBEsol, RPBE and LAK take the same structure, scaled to their own volume of the crystal. It's the cold, dilute limit, with no phonons, clusters or Kondo effect, and with no spin–orbit coupling unless that is named.", "our tests": "In our r²SCAN tests on about ten symmetric defects in six good metals, a denser mesh or a smearing of 0.04 eV changed the resistivity by at most 2%, and a cell of half the size by at most 4% (or 5% for one very weak scatterer). On 28 impurities' places, about twice as many fresh starts of the same kinds found nothing lower by more than about 0.01 eV, but other kinds of start often did. The functionals' spread is no bound on the error. Where H, B, C, N, O, F, P, S, Cl or Ar stands for a host atom, it was also searched from farther off that site. That found a lower form or pair at about one site in five, as their records say. Other guests had that search only in a few roomy hosts. About 600 of the searched sites also had a wider search in VASP, which led to a still lower form or pair at about 4% of them, so some of the rest probably have one too.", "lab check": "This method passed its lab check on elemental metals. The main method differed from the measured residual resistivities of 67 solutes and vacancies, in 12 elemental metals, by 30% on average, where our limit for passing is 35%. The 6 vacancies were off by a factor of 1.6 on average (5 too high), and the 12 solutes in cobalt by a factor of 1.6 on average (11 too low). The worst was a magnetic solute, too low by a factor of 4.9 in r²SCAN, but within a quarter in three other functionals. The main method differed from 6 less certain values, among them Ru's only two, by a factor of 2.3 on average. We found no measurement for Rh, Ir or a compound.", "host": {"formula": "Mo", "structure": "bcc", "space group": "Im-3m (229)", "a, b and c in r²SCAN, Å": [3.151, 3.151, 3.151]}, "defects": [{"defect": "I on the Mo site", "the added resistivity in the dilute limit, in µΩ·cm per at.%, as a mean over directions": {"r²SCAN": 7.47, "PBEsol": 7.14, "RPBE": 7.59, "LAK": 8.05}, "the methods' range, as % of their mean": 12, "that resistivity from the small cell, in r²SCAN": {"relaxed": 7.3, "with the host's atoms left on their sites": 6.84}, "the relaxed defect, in r²SCAN": {"nearest atoms' distances from it, Å (and those of their sites in the perfect crystal)": ["8 Mo at 2.78 (2.73)", "6 Mo at 3.20 (3.15)"], "largest move of a host atom, Å": 0.05, "swelling of the crystal at a fixed number of sites, Å³, from the stress": 4.9, "Bader charge, e": -0.67}, "search": {"starts": 1}}], "series": ["The resistivity of I in place of an atom in conductors for wiring", "The resistivity of foreign atoms on the Mo site of Mo"], "structures, in r²SCAN": {"crystal": {"primitive vectors, Å": [[-1.5755, 1.5755, 1.5755], [1.5755, -1.5755, 1.5755], [1.5755, 1.5755, -1.5755]], "atoms, Å": ["Mo 0 0 0"], "supercell, in primitive vectors": [[6, 0, 0], [0, 6, 0], [0, 0, 6]]}, "I on the Mo site": {"place in the crystal, Å": [0.0, 0.0, 0.0], "nearest atoms, from there": ["I 0 0 0", "Mo 1.605 1.605 -1.605", "Mo -1.605 -1.605 1.605", "Mo 1.605 -1.605 1.605", "Mo -1.605 1.605 -1.605", "Mo -1.605 1.605 1.605", "Mo 1.605 1.605 1.605", "Mo 1.605 -1.605 -1.605", "Mo -1.605 -1.605 -1.605", "Mo 3.204 0 0", "Mo -3.204 0 0", "Mo 0 3.204 0", "Mo 0 0 3.204", "Mo 0 -3.204 0", "Mo 0 0 -3.204", "Mo 0 -3.159 3.159", "Mo 0 3.159 -3.159", "Mo -3.159 0 3.159", "Mo 3.159 3.159 0", "Mo 3.159 0 3.159", "Mo -3.159 3.159 0", "Mo 0 3.159 3.159", "Mo 0 -3.159 -3.159", "Mo 3.159 0 -3.159", "Mo 3.159 -3.159 0", "Mo -3.159 0 -3.159", "Mo -3.159 -3.159 0"]}}, "run_times": ["r²SCAN relaxation of the perfect crystal in our DFT code (1 atoms): 5 s on 8 vCPUs (AMD EPYC).", "r²SCAN relaxations from several starts, without symmetry, in our DFT code (64 atoms): 1,245 s on 16 vCPUs (Intel Xeon 6975P-C).", "r²SCAN search for lower electronic states in our DFT code (64 atoms): 1,061 s on 16 vCPUs (Intel Xeon).", "PBEsol stresses of the perfect crystal, for its volume, in our DFT code (1 atoms): 10 s on 8 vCPUs (AMD EPYC).", "PBEsol search for lower electronic states in our DFT code (64 atoms): 364 s on 16 vCPUs (Intel Xeon).", "RPBE stresses of the perfect crystal, for its volume, in our DFT code (1 atoms): 6 s on 8 vCPUs (AMD EPYC).", "RPBE search for lower electronic states in our DFT code (64 atoms): 388 s on 16 vCPUs (AMD EPYC 9755).", "r²SCAN relaxation in our DFT code (216 atoms): 318 s on 16 vCPUs (Intel Xeon 6975P-C).", "r²SCAN residual resistivity in our DFT code, 3 runs (64 to 216 atoms): 64 to 602 s each on 16 vCPUs (Intel Xeon, Intel Xeon 6975P-C).", "PBEsol residual resistivity in our DFT code (216 atoms): 530 s on 16 vCPUs (Intel Xeon).", "RPBE residual resistivity in our DFT code (216 atoms): 434 s on 16 vCPUs (AMD EPYC).", "LAK stresses of the perfect crystal, for its volume, in our DFT code (1 atoms): 7 s on 8 vCPUs (AMD EPYC).", "LAK residual resistivity in our DFT code, in which at least one calculation stopped for want of memory: 306 s on 16 vCPUs (AMD EPYC).", "LAK residual resistivity in our DFT code (216 atoms): 33 s on one H100.", "r²SCAN single point on the perfect supercell in our DFT code, 2 runs (64 to 216 atoms): 11 to 58 s each on 16 vCPUs (AMD EPYC).", "PBEsol single point on the perfect supercell in our DFT code (216 atoms): 51 s on 16 vCPUs (AMD EPYC).", "RPBE single point on the perfect supercell in our DFT code (216 atoms): 58 s on 16 vCPUs (AMD EPYC).", "r²SCAN stresses of the perfect crystal, for its volume, in our DFT code (1 atoms): 6 s on 8 vCPUs (AMD EPYC)."]}